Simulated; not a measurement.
{"formula": "Sc3MoN4", "space_group": "P2/c", "property": "refractive index and optical absorption", "method": {"name": "r²SCAN by independent particles, moved to HSE06's gap, without excitons, local fields, phonons or spin–orbit coupling", "program": "dft", "known_error": "We have no test on magnets, and in our tests on 54 other crystals with direct gaps over 1.2 eV, it missed the refractive index measured below the gap by 3% on average."}, "notes": ["The onsets share the error of HSE06's gap. In our one test on a magnet of a 4d or 5d metal HSE06's gap was about 2 eV wider than the measured one, and in 44 magnetic insulators of 3d metals it missed by 0.7 eV on average.", "The remaining notes are on the crystal's structure and ground state.", "r²SCAN can choose the wrong magnetic order, or give one to a crystal that really has none."], "caution": "Some of these results are doubtful; see the notes after them.", "structure": {"cell": {"a": 5.455, "b": 6.279, "c": 5.397, "beta": 109.3}, "sites": [["Sc", "2e", 0, 0.1258, 0.25], ["Sc", "2e", 0, 0.6276, 0.25], ["Sc", "2f", 0.5, 0.3769, 0.25], ["Mo", "2f", 0.5, 0.8882, 0.25], ["N", "4g", 0.2493, 0.127, 0.0008], ["N", "4g", 0.2531, 0.3716, 0.4998]], "relaxed_in": "r²SCAN", "starting_structure": "a calculated one from the Alexandria database"}, "values": {"refractive_index_at_long_wavelengths": 3.92, "electronic_permittivity": 15.3, "refractive_index_at_589_nm": 5.21, "refractive_index_at_589_nm_by_polarisation": {"along b": 4.42, "at 39° from a": 4.64, "at 20° from c": 6.54}, "birefringence_at_long_wavelengths": 0.528, "birefringence_at_589_nm": 2.12, "abbe_number": null, "onset_of_direct_absorption_at_1_per_μm_eV": 1.72, "onset_above_band_gap_eV": 0.44, "onset_of_direct_absorption_at_10_per_μm_eV": 1.77, "direct_absorption_at_589_nm_per_μm": 62, "efficiency_of_an_ideal_solar_cell_0.5_μm_thick_by_direct_absorption_percent": 20.3}, "ground_state": {"method": "r²SCAN", "program": "dft", "energy_above_hull_meV_per_atom": 0, "magnetic_order": "antiferromagnetic"}, "notes_on_the_results": {"notes": ["Every transition is moved up by 0.81 eV, which makes the least direct gap 1.45 eV, as in HSE06. The band gap in HSE06 is 1.28 eV, and without phonons nothing is absorbed between the two.", "The transition across r²SCAN's least direct gap is forbidden or nearly so: its Kane energy 2|p|²/m is under 0.01 eV. The first transition at that point whose mean Kane energy is 1 eV or more lies 0.32 eV higher.", "Some polarisation reaches 1 per μm at 1.71 eV, and at 1.83 eV all of them do, a spread of 0.12 eV. The first polarisation lies along b and the last at 17° from a, 90° apart.", "Up to 8 eV, the mean ε₂, smoothed, has peaks of 31 at 2.3 eV, 11 at 3.2 eV and 9.2 at 6.5 eV.", "Light of 589 nm lies above the direct gap, so the index there is the real part of a complex one, which we haven't tested and which can change fast with the wavelength. The mean index doesn't rise from 656 nm to 486, where it is 5.92 and 2.55, so it has no Abbe number.", "Sunlight (AM1.5G) offers 36.5 mA/cm² above the band gap of 1.28 eV, of which a film 500 nm thick on a mirror, with no reflection at its front, absorbs 22.8 by direct transitions. With only the radiative loss of a perfect absorber with that gap, a film's efficiency would be 20.3%. That is as uncertain as the absorption near the edge.", "The shift exceeds the gap that it corrects, so the strength of the absorption near the edge is uncertain. Where that absorption is strong, the index is uncertain too, even at long wavelengths. In a magnet one shift for all transitions is crude, and those within an ion's own shell, which colour many such crystals, are missing.", "HSE06 can hold up moments and open a false gap in a compound of a 4d or 5d metal that is really a metal, as many ruthenates and molybdates are.", "The remaining notes are on the crystal's structure and ground state.", "Without a U, the gap in r²SCAN of a compound with moments on an open d shell can be several times too narrow."]}, "run_times": {"this_property": ["HSE06 single point with band energies (32 atoms, 24 k-points, bands at 2 k-points, spin-polarised): 6.5 min on 16 vCPUs (AMD EPYC).", "r²SCAN single point with independent-particle optics, 2 runs (32 atoms, 105 k-points, spin-polarised): 51 s (1 k-point for the optics, 120 empty bands) and 85 min (162 empty bands) on 16 vCPUs (AMD EPYC).", "Together these used 25 vCPU-hours."]}}